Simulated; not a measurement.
{"formula": "GaVO4", "space_group": "C2/m", "property": "point defect", "of": {"defect": "Mo on V's site"}, "method": {"name": "HSE06 supercell at one k-point, with the atoms held where r²SCAN left them after a search in PBEsol, and corrected for its size", "program": "VASP 6.6.1, with our DFT code for the band gap and the permittivities, and pydefect 0.10.1 for the correction"}, "notes": ["Charges from +1 to −1 were calculated, in a supercell of 96 atoms whose images lie 9.8 Å apart. There, at one mean-value k-point, away from Γ, VASP relaxed ten defect structures with PBEsol, and then, with r²SCAN, the best at each charge that the defect held. A relaxation stops, often at its first step in the second functional, once it is predicted to gain under 4 meV more in the first or 8 meV in the second, and that gain is counted. One that runs out of steps may have up to 50 meV left. The size correction (after Kumagai and Oba) uses a static permittivity of 16 to 75 by axis.", "Only the nearest neighbours are listed, so longer bonds may be left out.", "In such a compound of V, HSE06's gap may be too wide as well as too narrow, and the levels' depths err with it.", "The remaining notes are on the crystal's structure and ground state.", "In our tests on thirteen oxides of pentavalent V, the gap in r²SCAN was from 13% narrower than the measured one to 30% wider, and more often wider."], "caution": "Some of these results are doubtful; see the notes after them.", "structure": {"cell": {"a": 12.028, "b": 3.615, "c": 6.548, "beta": 107.58}, "sites": [["Ga", "4i", 0.1991, 0, 0.3076], ["V", "4i", 0.0996, 0, 0.7348], ["O", "4i", 0.0488, 0, 0.3491], ["O", "4i", 0.1366, 0, 0.9978], ["O", "4i", 0.2557, 0, 0.6515], ["O", "4i", 0.3712, 0, 0.3046]], "relaxed_in": "r²SCAN", "starting_structure": "a calculated one from the Alexandria database"}, "values": {"host_band_gap_eV": 3.71, "stable_charges": [1, 0], "further_charges_may_be_stable": true, "transition_levels": [{"charges": "+1/0", "above_valence_band_eV": 2.56, "below_conduction_band_eV": 1.15}]}, "ground_state": {"method": "r²SCAN", "program": "our DFT code", "energy_above_hull_meV_per_atom": 24, "magnetic_order": "none"}, "notes_on_the_results": {"notes": ["VASP then ran HSE06 on three of the defect's structures and on the perfect cell, with the atoms held. Those are the states that were stable in r²SCAN or might become so, with any other spin that lay lowest in PBEsol but that neither of the two could hold, and the hybrid hasn't tested any other charge. The valence-band top is the perfect cell's highest level, moved by r²SCAN's step from its k-point to the true top, and the gap of 3.7 eV is HSE06's by our DFT code.", "As the Fermi level rises through the gap, the defect's charge goes from +1 to 0. (+1/0) lies 2.56 eV above the valence-band top and 1.15 eV below the conduction-band bottom. No negative state was found to be stable in the gap.", "Counting from the valence-band top, the study from r²SCAN's energies, in the same gap, has (+1/0) at 2.92 eV.", "At a charge of +1, it has 4 O at 1.72 to 1.87 Å, where V had 4 O at 1.64 to 1.87 Å. At a charge of 0, with one unpaired electron and 81% of the atoms' spin on one V, it has 5 O at 1.75 to 2.11 Å, where V had 5 O at 1.64 to 2.11 Å.", "At a charge of 0, HSE06 leaves a force of 1.3 eV/Å, net of any in the perfect cell, on an atom, so that state might gain up to some tenths of an eV by relaxing.", "Where Mo has a partly filled d or f shell, its levels are less sure, since its structures and spins come from semilocal functionals, and a hybrid too can misplace such a shell. At a charge of −1 the extra electrons spread widely from each of the search's usual starting structures that settled in PBEsol, whose conduction band lies too low. So four distorted starting structures were relaxed again at a k-point where that band lies 0.06 eV higher. None gave a settled structure with those electrons localised in the gap. A DX centre isn't ruled out.", "The remaining notes are on the crystal's structure and ground state.", "The crystal lies 24 meV per atom above another structure of this formula, one built by analogy with a form of InVO₄, in space group Cmcm."], "on_the_method": {"known_error": "Twenty donors' levels were 0.13 eV from measured ones on average, but the eight deeper than 0.1 eV were 0.3 off and the worst 1.2."}}, "run_times": {"this_property": ["Our DFT code, r²SCAN single point (12 atoms, 80 k-points): 9 s on 4 vCPUs (Intel Xeon).", "Our DFT code, HSE06 single point with band energies (12 atoms, 80 k-points, bands at 7 k-points): 1.8 min on 16 vCPUs (Intel Xeon).", "Our DFT code, r²SCAN single point with band energies (12 atoms, 196 k-points, bands at 4 k-points): 8 s on 4 vCPUs (Intel Xeon).", "Our DFT code, r²SCAN DFPT Γ-point phonons, permittivity and Born charges with their ground state (12 atoms, 108 k-points, further k-points of its own for the field's response): 27 s on 16 vCPUs (AMD EPYC).", "pydefect, finite-size charge corrections, 17 runs: 2 to 6 s each on 4 vCPUs, summing to 60 s.", "Its runs, timed or not, include those on the perfect crystal, and the semilocal search for the defect's structures."]}}